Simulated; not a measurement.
{"formula": "Sr2YbSbO6", "space_group": "P2_1/c", "property": "magnetic ordering temperature, exchange couplings and magnons", "method": {"name": "r²SCAN fit to collinear orders' energies, with a classical Monte Carlo", "program": "The DFT code and UppASD 6.0.2", "known_error": "Our tests had too few crystals with such spins to give its error."}, "notes": ["These values belong to the calculated collinear order, which may well not be the real one, and another order would have others.", "The Curie–Weiss temperature is much rougher than an ordering temperature, and can have the wrong sign where couplings compete.", "With the same couplings, quantum spins S would have mean-field and Curie–Weiss temperatures (S + 1)/S times as large as these classical ones.", "The remaining notes are on the crystal's structure and ground state.", "r²SCAN binds trivalent Yb too weakly, by about 0.6 eV for each Yb atom beyond its usual error, and divalent YbCl₂ by 0.4, in our tests against measurement. It also puts Yb's filled 4f levels too high, which narrows the gap of a compound of divalent Yb or closes it.", "Beside the open 4f shell of trivalent Ce, Eu or Yb, the gap in r²SCAN usually opens at the 4f levels, and was 4 to 8 times too narrow in our tests on five oxides.", "With spin–orbit coupling a gap in r²SCAN is usually too narrow, so it needn't be nearer the real one than the gap without.", "r²SCAN can choose the wrong magnetic order, or give one to a crystal that really has none."], "caution": "Some of these results are doubtful; see the notes after them.", "structure": {"cell": {"a": 5.793, "b": 5.814, "c": 10.016, "beta": 125.12}, "sites": [["Sr", "4e", 0.2572, 0.0294, 0.7505], ["Yb", "2a", 0, 0, 0], ["Sb", "2d", 0.5, 0, 0.5], ["O", "4e", 0.1911, 0.0179, 0.2631], ["O", "4e", 0.2668, 0.7055, 0.0365], ["O", "4e", 0.3372, 0.2285, 0.0396]], "relaxed_in": "r²SCAN", "starting_structure": "a calculated one from the Materials Project"}, "values": {"curie_temperature_K": null}, "ground_state": {"method": "r²SCAN", "program": "dft", "energy_above_hull_meV_per_atom": 0, "magnetic_order": "ferromagnetic", "kind_of_order_is_decided_in_this_method": false}, "notes_on_the_results": {"notes": ["The fit is too poor for any of the figures below to be given as a value. Such a misfit comes from couplings of more than two spins, from orbitals that are filled differently in different orders, or from longer couplings than could be fitted.", "The couplings are from the energies of collinear orders, with the relaxed crystal held. 17 runs were made, in cells of up to 40 atoms, of which 1 is left out, for moments that changed their sizes or directions. The k-meshes have 32 to 72 points.", "They are fitted to E = −Σ J e·e over pairs of unit vectors, so a positive J favours parallel spins. There are 6 couplings, out to 8.2 Å, which take in those of longer bonds. Of the couplings, 5 are too small to tell from none, and taken as none. The fit misses the energies by 2.4 meV per spin, where those energies span 8.8 meV per spin. The spins are Yb 1.0 μB, by the orders' net moments. Spin–orbit coupling is left out, and the functional describes the f moments of Yb badly, so what follows may be far from the truth.", "The chief couplings in meV, each with the first atom's number of such neighbours: Yb–Yb +0.87 (4 at 5.79 Å).", "All of one atom's couplings add up to: Yb +3.49 meV.", "In the model this order is stable against every small turn, so no spiral, canting or other order lies lower.", "In a classical Monte Carlo (UppASD) it orders at 5.7 K, against 13 K in mean field. In one direction its order has next to no stiffness, since its layers or chains are hardly coupled or since couplings cancel, and a lone layer or chain of such spins never quite orders. So the Monte Carlo's figure is only an estimate: the temperature at which the order spreads across the finite sample that was simulated, or across one of its layers. Whether and where the real crystal orders would depend on its anisotropy and on quantum fluctuations, which are left out. The Curie–Weiss temperature is +13 K.", "Magnons, by UppASD's linear spin-wave theory without anisotropy: their band is 14 meV wide, and some spins twist almost freely, at least in one direction, so no stiffness is given for the long waves.", "The remaining notes are on the crystal's structure and ground state.", "Learned potentials relaxed some other structures of this formula and put them higher, and DFT didn't calculate them, so one may still be lower.", "The magnetic order is undecided, since the lowest states are too close to rank with confidence."]}, "run_times": {"this_property": ["r²SCAN single point, 17 runs (spin-polarised): from 2.3 min (20 atoms, 72 k-points) to 26 min (40 atoms, 32 k-points) on 16 vCPUs (AMD EPYC), summing to 1.8 h.", "r²SCAN single point, with its SCF unconverged (40 atoms, 32 k-points, spin-polarised): 4.4 min on 16 vCPUs (AMD EPYC).", "UppASD, classical Heisenberg Monte Carlo temperature scan with the model's ground state and spin waves (2 spins and 4 couplings per cell, supercells of some thousands of spins): 23 s on 16 vCPUs (Intel Xeon).", "Together these used 29 vCPU-hours."]}}